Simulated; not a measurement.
{"formula": "Ni3In", "space_group": "P6_3/mmc", "property": "dilute substitutional solute", "of": {"solute": "Cu"}, "method": {"name": "r²SCAN supercell, relaxed in a fixed cell and corrected for its strain", "program": "dft", "known_error": "In pure non-magnetic metals, plain r²SCAN missed 22 measured heats of solution by 0.13 eV on average and up to 0.5, 32 changes of volume by 0.6 Å³ and up to 3.8, with transition metals' the worst, and 18 bindings with a vacancy by 0.07 eV and up to 0.2, and all three heats at saturation were 0.3 to 0.7 eV too high; no compound was checked; no magnet was checked in this functional."}, "notes": ["One atom of Cu took the place of one of Ni or In in an antiferromagnetic supercell of 64 atoms that repeats every 9.9 Å, and the atoms were relaxed in the fixed cell. Each of three unlike sites was calculated."], "caution": "The crystal's structure or ground state is in some doubt; see the notes after the results.", "structure": {"cell": {"a": 5.298, "c": 4.175}, "sites": [["Ni", "6h", 0.844, 0.688, 0.25], ["In", "2c", "1/3", "2/3", 0.25]], "relaxed_in": "r²SCAN", "starting_structure": "a calculated one from the Materials Project"}, "values": {"replaces": "Ni", "heat_of_solution_from_its_element_eV": 0.02, "chemical_potential_of_the_replaced_atom_for_that_heat_from_its_element_eV": 0.0, "heat_of_solution_at_saturation_eV": 0.02, "change_of_volume_Å3_per_solute_atom": 0.9}, "ground_state": {"method": "r²SCAN", "program": "dft", "energy_above_hull_meV_per_atom": 51, "magnetic_order": "antiferromagnetic"}, "notes_on_the_results": {"notes": ["Its heat of solution on Ni is 0.02 eV, counted from fcc Cu (space group Fm-3m). By these energies the host lies above a mixture of other phases, and so can't grow in equilibrium. The conditions that those would set stand in for its growth, with a chemical potential, counted from the element at 0 K, of 0.00 eV for Ni. The heat would be 0.04 eV on Ni and 0.66 eV on In. None of the compounds of Cu that were calculated would form first in that growth, so the heat at saturation is the same. With little or no cost even then, it may dissolve far beyond the dilute limit, or form a compound that isn't listed. The host lies 51 meV per atom above its competing phases of other formulas, and is taken as level with them for the chemical potentials, which is a convention: setting them by the host and some of those phases could move a heat by many times that much.", "With the Cu on Ni, relaxing moves the nearest atoms: 8 Ni by 0.01 Å outwards on average; 4 In by 0.02 Å outwards. The Cu stays on the site, and as nearest neighbours has 8 Ni at 2.49 to 2.82 Å and 4 In at 2.67 Å. By the cell's stress and the host's bulk modulus, each atom of Cu would swell the crystal by 0.9 Å³, or 7% of a mean atom's volume. The Cu itself has next to no moment. The cell has a net moment of 0.47 μB.", "On Ni the Cu would change the volume by +0.8 Å³, and has 8 Ni at 2.48 to 2.82 Å and 4 In at 2.67 Å. On In it would change the volume by −6.8 Å³, and has 12 Ni at 2.56 Å.", "No site between the atoms was calculated. Each cell was relaxed again after the Cu had been pushed 0.3 Å off its place, so that no symmetry could hold it. That gained no more than 0.02 eV. A lower form may still have been missed. Zero-point motion and the entropy of vibrations are left out.", "The remaining notes are on the crystal's structure and ground state.", "DFT often gives a metal weak moments that the real one lacks, so this one's may not be real.", "In its magnetic order, a distortion strains the crystal by up to 0.3%, which is averaged out in the structure that is given."]}, "run_times": {"this_property": ["Choice of a supercell: 2 s on 16 vCPUs (AMD EPYC).", "r²SCAN single point, 12 runs (spin-polarised): from 21 s (16 atoms, 768 k-points) to 5.9 min (64 atoms, 192 k-points) on 16 vCPUs, summing to 25 min.", "r²SCAN relaxation in a fixed cell, 9 runs (64 atoms, 3×3×3 k-mesh, spin-polarised): from 85 s (4 steps) to 6.2 min (5 steps) on 16 vCPUs, summing to 26 min.", "Together these used 14 vCPU-hours.", "Its runs, timed or not, include those on the perfect crystal, but not any shared ones behind its elements' energies and its competing phases."]}}